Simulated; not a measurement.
{"formula": "PuCl4F", "space_group": "I4/m", "property": "magnetic ground state among collinear orders", "method": {"name": "r²SCAN+rVV10", "program": "dft", "known_error": "On compounds of Ce, Yb and the actinides in our tests, it told rightly whether a magnet has a net moment or is an antiferromagnet in 29 of 41, and gave moments to 30 of 43 that have no magnetic order."}, "notes": ["The moments are spins alone, and a site's is that within a sphere whose radius is about 0.4 of its atom's shortest bond.", "The values with spin–orbit coupling rest on a further run, with no atom moved and the spins started along c. All the others leave it out. A small change in an actinide's spin doesn't show that the coupling matters little.", "A partly filled 5f shell has several states in r²SCAN, and a calculation can end in one that is up to 0.1 eV per atom above the lowest, with another gap and another ranking of the magnetic orders.", "The moments on plutonium are the spins alone, without the orbital moment, which opposes the spin and is usually as large or larger. The real moments on plutonium, and their order, may be quite different, or they may vanish.", "r²SCAN puts the filled 5f levels of plutonium too high and the empty ones too low, so the real gap may be much wider than r²SCAN's, as it was by 1.5 to 2 eV in our tests of three dioxides."], "caution": "Some of these results are doubtful; see the notes after them.", "values": {"magnetic_order": "antiferromagnetic", "kind_of_order_is_decided_in_this_method": true, "net_moment_μB_per_formula_unit": 0.0, "site_moments_μB": {"Pu": [3.09, -3.09], "Cl": [0.11, -0.11]}, "with_spin_orbit": {"sizes_of_spin_moments_μB": {"Pu": 2.86}}, "without_it_on_the_same_k_points": {"sizes_of_spin_moments_μB": {"Pu": 3.09}}, "list_of_orders": [{"order": "the ground state's order (spins opposed in all of the Pu–Pu pairs at 4.43 Å and half at 6.41 Å)", "energy_meV_per_magnetic_atom": -1.7}, {"order": "parallel spins", "energy_meV_per_magnetic_atom": 0}, {"order": "spins opposed in none of the Pu–Pu pairs at 4.43 Å and half at 6.41 Å", "energy_meV_per_magnetic_atom": 0.7}, {"order": "spins opposed in none of the Pu–Pu pairs at 4.43 Å and all at 6.41 Å", "energy_meV_per_magnetic_atom": 1.6}]}, "structure": {"cell": {"a": 8.502, "c": 4.433}, "sites": [["Pu", "2a", 0, 0, 0], ["Cl", "8h", 0.0779, 0.2788, 0], ["F", "2b", 0, 0, 0.5]], "relaxed_in": "r²SCAN+rVV10", "starting_structure": "a calculated one from the Alexandria database"}, "ground_state": {"method": "r²SCAN+rVV10", "program": "dft", "energy_above_hull_meV_per_atom": 121}, "notes_on_the_results": {"notes": ["By their coarse meshes of k-points, the list's energies can be several meV off.", "Spins are opposed in all of the Pu–Pu pairs at 4.43 Å and in half at 6.41 Å. The spins form alternating (101) layers, 3.9 Å apart. The pairs that F bridges at over 140° are Pu–F–Pu at 4.43 Å (180°), all opposed.", "This is the lowest state found from eight collinear starts. The list's distances and energies, per Pu, are from rougher runs with fewer k-points, on the structure relaxed from parallel spins. With the two compared states relaxed and with the full k-points, this state lies 2.1 meV per Pu below parallel spins."]}}